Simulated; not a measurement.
{"formula": "Sr2RuO5", "space_group": "Pnma", "property": "barrier to an ion's migration", "of": {"ion": "Sr", "charge": 2, "mechanism": "vacancy", "path": "the easiest"}, "method": {"name": "HSE06 in a supercell, on paths from nudged elastic bands in the learned potential PET-OMat", "program": "The DFT code, with UPET 0.3.1 and ASE 3.30 for the paths", "known_error": "In our tests on 21 barriers of charged defects in insulators, nearly all of them vacancies, HSE06 missed the measured one by 0.16 eV on average and was too low in 17, where r²SCAN missed by 0.13 eV; none of those tests was on a magnet."}, "notes": ["The barrier is the least energy, above the lowest form of one isolated vacancy, at which the hops that were found join into an endless path. The energy to make the vacancy, its binding to other defects, and zero-point motion are left out.", "The supercell has 128 atoms and repeats every 12.9 Å, with the crystal's lattice held. The vacancy is made by removing Sr²⁺, against a uniform background charge, so no polaron goes with it. The lattice is r²SCAN's, and HSE06's own could give another barrier. The potential has no notion of charge, so its own energies may be those of another charge.", "The potential's own figures come from structures that the learned potential PET-OMat relaxed and DFT didn't. The potential was trained on PBE, and has no notion of charge.", "HSE06 samples the supercell's whole zone with a mesh of 4 k-points.", "The limiting hop is that of DFT's path, and needn't be the one that sets the potential's own barrier.", "An element's sites are numbered in the order in which the structure lists them.", "The search follows a limited number of forms and hops, and can miss a lower path.", "Fixed settings of the search for hops, unless a run says otherwise: BFGS relaxes the defect's forms to 0.015 eV/Å or for 150 steps, whichever comes first. Each hop is first relaxed halfway along, in up to 5 of the roomiest ways past the atoms in between. Only hops that may bear on a barrier, and a few more, get a band, by one of those ways. Another way gets one only if its middle lies below that band's top, so a lower way can be missed. A band starts with 5 to 9 images between its ends, and has springs of 1 eV/Å² and the improved tangent. FIRE moves it to 0.3 eV/Å or for 25 steps, and then, with its top image climbing and looser limits for the others, to 0.04 eV/Å or for 80 steps. A band that passes a resting place is split there. A top image that hasn't settled is then moved on its own, by BFGS. A hop is given up if its ends relax to other places, if over 0.12 eV/Å is left on its top image, or if an atom jumps over 2.2 Å between images. In a larger cell BFGS relaxes each form and saddle to 0.01 eV/Å or for 110 steps, with a saddle kept from moving along its unstable mode, or along its band if none is found. It counts as lost there if its fastest atom's distance to one of its 4 nearest neighbours changes by over 0.3 Å. Any band still running 120 minutes into the search is stopped, and so is any relaxation at 180 minutes.", "Fixed settings of the denser bands in PET-OMat: up to 12 hops that still have no saddle, and may decide the easiest path or the barrier that was asked for, get such bands from two starts, and keep the lower. Those have 7 to 35 images between their ends, whatever number the run has set, and springs of 5 eV/Å². FIRE moves them whole for up to 250 steps, and only then do their top images climb, by BFGS. They are given up 220 minutes into the search, and in this potential the search's other two limits on time are 180 minutes longer than usual.", "Fixed settings of DFT's correction of a hop: it takes up to 10 quasi-Newton steps, which start from the potential's force constants and move no atom over 0.2 Å. They end once the next is predicted to change the energy by under 0.02 eV, or 0.06 after the last that is allowed, and that change is added. A saddle whose first forces reach 0.15 eV/Å (rms) is also tested by a step off it, if any step is left. HSE06 takes its own such steps after the semilocal functional's, from that one's geometry and force constants wherever it has settled the cell.", "The remaining notes are on the crystal's structure and ground state.", "r²SCAN can choose the wrong magnetic order, or give one to a crystal that really has none."], "caution": "Some of these results are doubtful; see the notes after them.", "structure": {"cell": {"a": 7.058, "b": 5.542, "c": 10.857}, "sites": [["Sr", "4c", 0.0351, 0.25, 0.2062], ["Sr", "4c", 0.3136, 0.25, 0.9167], ["Ru", "4c", 0.3091, 0.25, 0.5638], ["O", "4a", 0, 0, 0], ["O", "4c", 0.2266, 0.25, 0.3971], ["O", "4c", 0.4657, 0.25, 0.6987], ["O", "8d", 0.1504, 0.0056, 0.6144]], "relaxed_in": "r²SCAN", "starting_structure": "a calculated one from the Alexandria database"}, "values": {"barrier_eV": 0.85, "path_crosses_the_crystal": "along b", "hops_calculated_in_DFT": [{"between": "Sr1 and Sr2", "length_Å": 3.75, "saddle_above_the_lowest_form_eV": 0.85}, {"between": "Sr1 and Sr1", "length_Å": 3.66, "direction": "in the ac plane", "saddle_above_the_lowest_form_eV": 1.08}], "energy_above_the_lowest_form_eV": {"Sr1": 0.0, "Sr2": 0.36}, "neighbours_of_the_moving_ion": {"at_the_limiting_saddle": "4 O at 2.29 to 2.56 Å, 1 more O at 3.09 Å and 3 Ru at 3.24 to 3.64 Å", "nearest_other_atom_there": "O at 3.25 Å", "nearest_O_there_had_they_not_moved": "1.88 to 2.79 Å", "nearest_O_when_it_is_on_its_lattice_site": "10 at 2.58 to 2.79 Å"}, "by_the_learned_potential_alone": {"barrier_without_size_correction_eV": 1.03, "energies_along_the_limiting_hop_without_size_correction_eV": [0.01, 0.18, 0.24, 0.45, 0.93, 1.25, 0.41, 0.19, 0.09], "limiting_hop_bows_by_Å": 0.2}}, "ground_state": {"method": "r²SCAN", "program": "dft", "energy_above_hull_meV_per_atom": 14, "magnetic_order": "antiferromagnetic"}, "notes_on_the_results": {"notes": ["In PET-OMat the perfect supercell is slightly unstable: relaxed from small random shifts, its atoms end up to 0.28 Å from their sites, and its energy falls by 1.3 meV per atom, or 0.16 eV in all. The hops are those of the distorted supercell, with one of each kind standing for the rest.", "As the potential relaxes it in this supercell, without DFT, the vacancy is lowest at Sr1. It is 0.10 eV higher at Sr2.", "The barrier isn't corrected for the strain between the defect and its periodic copies, which is often worth 0.1 eV. The potential's correction, from a cell of 256 atoms (14.1 Å), wasn't applied, since the potential misses HSE06's energy for a form or saddle here by over 0.2 eV. With the larger cell's energies, the potential's own barrier would go from 1.03 to 1.11 eV. No elastic band was run there, and its forms and saddles were only relaxed again, so one of them may have turned into another. By a sum over point charges, the charge's interaction with its copies makes the barrier too high by about 0.4 eV divided by the static permittivity, which wasn't calculated.", "For comparison, r²SCAN by the DFT code puts the limiting saddle 1.24 eV above the same form of the vacancy, in the same supercell, where HSE06 has 0.85.", "The supercell's net moment is 0.0 μB with the vacancy at rest, and 0.0 at the saddle. Each was started from one pattern of spins, and other states of the spins or orbitals, which weren't searched, could shift the barrier.", "On the vacancy as r²SCAN had relaxed it, HSE06 found forces of 0.57 eV/Å (rms), and took 7 steps, which moved atoms by up to 0.11 Å. On the saddle as r²SCAN had relaxed it, HSE06 found forces of 0.65 eV/Å (rms), and took 9 steps, which moved atoms by up to 0.34 Å.", "Of 8 candidate hops, the potential has a finished band for 6. The search dropped 1 of the 8 beforehand, for lying over about 5 eV halfway or for sliding to another resting place. With no correction for the cell's size, it has the limiting hop's top at 1.25 eV. The lowest hops that this calculation left to the potential are one from Sr1 to Sr2, of 3.94 Å, with its top at 1.57 eV; one from Sr2 to Sr2, of 4.23 Å, at 1.84 eV; one from Sr1 to Sr2, of 3.71 Å along ⟨101⟩, at 2.13 eV. Those with no finished band include one from Sr2 to Sr2, of 5.05 Å in the ac plane, whose roughly relaxed middle lies at 3.62 eV.", "HSE06's barrier was sought only for the easiest path. In the semilocal functional, the easiest path takes 1.24 eV, and joining hops into one network in all three directions takes 2.20 eV, by a calculation that rests partly on structures which only the potential relaxed.", "To the potential this lattice is squeezed, with a mean pressure of 3.1 GPa, which can shift its own values. PET-OMat takes no spins as input, and learned mostly from parallel ones.", "In the supercell the potential has 1.03 eV for the saddle that limits its own easiest path, and on the same structures, with no atom moved, a second potential, MACE-MPA-0, has 1.13 eV.", "The remaining notes are on the crystal's structure and ground state.", "In its magnetic order, a distortion shifts atoms by up to 0.01 Å, which is averaged out in the structure that is given.", "Without a U, the gap in r²SCAN of a compound with moments on an open d shell can be several times too narrow.", "The ground state leaves out spin–orbit coupling, which is strong on Ru, and can change or remove the moments, and with them the order and any gap."]}, "run_times": {"this_property": ["PBEsol+U single point, 6 runs (64 atoms, 4 k-points, spin-polarised): 29 to 72 s each on 4 vCPUs (AMD EPYC), summing to 5.1 min.", "PBEsol+U search for the lowest filling of the orbitals (64 atoms, 4 k-points, spin-polarised, light settings): 2.5 min on 16 vCPUs (AMD EPYC).", "HSE06 single point, 2 runs (64 atoms, 4 k-points, spin-polarised): 86 s to 1.7 min each on 16 vCPUs (AMD EPYC).", "HSE06 single point, 34 runs (127 atoms, 4 k-points, spin-polarised, charged cell): 5.8 to 14 min each on 32 vCPUs (AMD EPYC), summing to 4.5 h.", "r²SCAN single point, 30 runs (4 k-points, spin-polarised): from 16 s (64 atoms) to 2.1 min (127 atoms, charged cell) on 16 vCPUs, summing to 39 min.", "The learned potential PET-OMat, relaxations and nudged elastic bands for a vacancy's hops, then single points of the smaller cell in MACE-MPA-0 (127 atoms, at least 6 paths, minima and saddles relaxed again with 255 atoms): 9.2 min on 16 vCPUs (AMD EPYC).", "The learned potential PET-OMat, finite-difference Hessian to precondition DFT's steps, 4 runs (127 atoms): 77 to 97 s each on 4 vCPUs (Intel Xeon), summing to 5.7 min.", "Together these used 160 vCPU-hours."]}}